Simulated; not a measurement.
{"formula": "WS2", "space_group": "R3m", "property": "Seebeck coefficient against doping and temperature", "of": {"carriers": "electrons"}, "method": {"name": "Boltzmann equation at a constant relaxation time, on HSE06's bands with spin–orbit coupling, as our own script fitted them to its levels and r²SCAN's", "program": "The DFT code and BoltzTraP2 26.3.1", "known_error": "In our only tests with gaps over 1 eV in r²SCAN, on three oxides and TiCoSb, whose gaps reach 2.2 eV, it fell short of all 14 measured coefficients, typically by a third."}, "notes": ["BoltzTraP2 interpolated the bands from 408 k-points that symmetry leaves distinct, and misses further points near the edges by about 1 meV.", "Each mass is that of one parabolic band with as many electrons and the same conductivity or Seebeck coefficient.", "The values without an axis are for grains of all orientations side by side.", "While one sign of carrier conducts, the coefficient depends on how the relaxation time changes with energy, and not on its length. The second set of values has scattering in proportion to the density of states, which in doped crystals missed measurements by more, nearly always falling short, and sometimes had the wrong sign.", "Doping only moves the Fermi level in the static crystal's bands, which is crude at 10²¹ per cm³. Phonon drag and polarons are left out, and whether the crystal can be so doped or so heated isn't calculated.", "The remaining notes are on the crystal's structure and ground state.", "The gap in r²SCAN+rVV10 is typically 20 to 30% too narrow, by our tests.", "With spin–orbit coupling a gap in r²SCAN+rVV10 is usually too narrow, so it needn't be nearer the real one than the gap without."], "caution": "Some of these results are doubtful; see the notes after them.", "structure": {"cell": {"a": 3.172, "c": 18.713}, "sites": [["W", "3a", 0, 0, 0], ["S", "3a", 0, 0, 0.2499], ["S", "3a", 0, 0, 0.4168]], "relaxed_in": "r²SCAN+rVV10", "starting_structure": "a measured one from the Crystallography Open Database"}, "values": {"net_doping_per_cm3": [1e+18, 1e+19, 1e+20, 1e+21], "seebeck_coefficient_microvolt_per_K": {"300 K": [-513, -318, -152, -64], "600 K": [-647, -450, -265, -117], "900 K": [-721, -523, -330, -157]}, "seebeck_coefficient_with_scattering_by_density_of_states_microvolt_per_K": {"300 K": [-448, -254, -84, -29], "600 K": [-548, -351, -167, -54], "900 K": [-617, -420, -229, -82]}, "seebeck_coefficient_by_axis_microvolt_per_K": {"a": {"300 K": [-518, -323, -161, -66], "600 K": [-659, -462, -276, -118], "900 K": [-727, -530, -335, -156]}, "c": {"300 K": [-504, -308, -134, -58], "600 K": [-618, -421, -236, -114], "900 K": [-701, -503, -312, -159]}}, "conductivity_over_relaxation_time_1e18_per_ohm_m_s": {"300 K": [0.052, 0.52, 5.1, 50], "600 K": [0.05, 0.5, 5.0, 47], "900 K": [0.047, 0.47, 4.7, 44]}, "conductivity_over_relaxation_time_by_axis_1e18_per_ohm_m_s": {"a": {"300 K": [0.052, 0.52, 5.2, 60], "600 K": [0.054, 0.54, 5.5, 56], "900 K": [0.053, 0.53, 5.3, 51]}, "c": {"300 K": [0.053, 0.53, 4.9, 30], "600 K": [0.043, 0.43, 4.0, 30], "900 K": [0.036, 0.36, 3.5, 29]}}, "undoped_seebeck_coefficient_microvolt_per_K": {"900 K": -115}, "undoped_seebeck_coefficient_with_scattering_by_density_of_states_microvolt_per_K": {"900 K": 504}, "undoped_seebeck_coefficient_by_axis_microvolt_per_K": {"a": {"900 K": -150}, "c": {"900 K": -22}}, "undoped_conductivity_over_relaxation_time_1e18_per_ohm_m_s": {"900 K": 0.00097}, "undoped_conductivity_over_relaxation_time_by_axis_1e18_per_ohm_m_s": {"a": {"900 K": 0.0011}, "c": {"900 K": 0.0008}}, "undoped_carriers_of_each_sign_per_cm3": {"900 K": 1.1e+16}, "fermi_level_above_the_conduction_band_bottom_eV": {"300 K": [-0.09, -0.02, 0.06, 0.22], "600 K": [-0.24, -0.12, 0.01, 0.2], "900 K": [-0.42, -0.24, -0.06, 0.17]}, "conductivity_mass_in_electron_masses": {"300 K": [0.54, 0.54, 0.55, 0.56], "600 K": [0.56, 0.56, 0.57, 0.59], "900 K": [0.59, 0.59, 0.6, 0.64]}, "seebeck_mass_in_electron_masses": {"300 K": [1.2, 1.2, 1.3, 2.2], "600 K": [1.6, 1.7, 1.8, 2.2], "900 K": [1.9, 1.9, 2.0, 2.2]}, "highest_power_factor_over_relaxation_time_1e10_W_per_m_K2_s": {"300 K": 23, "600 K": 65, "900 K": 110}, "doping_at_that_power_factor_per_cm3": {"300 K": 6e+20, "600 K": 9e+20, "900 K": 1e+21}, "seebeck_coefficient_at_that_power_factor_microvolt_per_K": {"300 K": -90, "600 K": -124, "900 K": -157}, "with_a_coefficient_of_at_least_100_microvolt_per_K": {"highest_power_factor_over_relaxation_time_1e10_W_per_m_K2_s": {"300 K": 22}, "doping_at_that_power_factor_per_cm3": {"300 K": 4e+20}, "seebeck_coefficient_at_that_power_factor_microvolt_per_K": {"300 K": -101}}, "gap_of_these_bands_eV": 1.45}, "ground_state": {"method": "r²SCAN+rVV10", "program": "dft", "energy_above_hull_meV_per_atom": 0, "magnetic_order": "none"}, "notes_on_the_results": {"notes": ["The bands are r²SCAN's, corrected by a fit to HSE06's own levels at 76 k-points. Near the edges the fit misses a point that is left out of it by about 5 meV, on average.", "The bands have a gap of 1.45 eV, against a gap of 1.05 eV in r²SCAN with spin–orbit coupling.", "Within 0.3 eV of their bottom, the conduction bands have minima at a point near k = (0.18, 0.18, 0) (6 valleys, with one spin), at a point near k = (0.33, 0.33, 0.5) (2 valleys, 0.13 eV higher) and at a point near k = (0.17, 0.17, 0.01) (6 valleys, with one spin, 0.22 eV higher). Here k is in the reciprocal axes of the conventional cell. Valleys with a barrier of under 15 meV between them count as one. Where the coupling parts the spins, a valley that is named for a point may lie beside it.", "The undoped values hang on the gap, and the coefficient above all on the assumption that electrons and holes have the same relaxation time. At 900 K the two sets disagree even in its sign, so the bands alone don't settle it. At 900 K they hold only for a perfect crystal, since a real one's defects can outnumber so few carriers. At 300 and 600 K the gap is too wide for the sums to give them.", "The highest power factor is sought among the dopings of 10¹⁷ to 10²¹ per cm³ that give the coefficient the carriers' own sign, and leave the Fermi level within 0.5 eV of the gap. At 900 K it is still rising at one of those limits. At 300 K its coefficient is under 100 μV/K in size, so the carriers' own conduction of heat would leave a poor thermoelectric."]}, "run_times": {"this_property": ["r²SCAN single point, 2 runs (3 atoms): 3 s (196 k-points) and 4 s (722 k-points) on 4 vCPUs (AMD EPYC).", "r²SCAN single point with band energies, 2 runs (3 atoms, 196 k-points): 2 s (bands at 37 k-points) and 8 s (bands at 151 k-points) on 4 vCPUs (AMD EPYC).", "r²SCAN+SOC single point with band energies, 6 runs (3 atoms, 196 k-points): from 8 s (bands at 41 k-points) to 35 s (bands at 198 k-points) on 4 vCPUs, summing to 1.8 min.", "Gaussian-process model of a hybrid's correction to the bands, 3 runs: 1 s each on 4 vCPUs (Intel Xeon), summing to 3 s.", "HSE06+SOC single point with band energies, 2 runs (3 atoms, 196 k-points, light settings): 2.0 min (bands at 20 k-points) and 2.7 min (bands at 28 k-points) on 16 vCPUs (AMD EPYC).", "BoltzTraP2, band interpolation and Boltzmann transport (3 atoms, 6 bands, 408 irreducible k-points): 11 s on 4 vCPUs (Intel Xeon).", "BoltzTraP2, band interpolation and search for valleys (3 atoms, 6 bands, 408 irreducible k-points): 7 s on 4 vCPUs (Intel Xeon).", "Together these used 84 vCPU-minutes."]}}